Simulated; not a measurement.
{"series": "the reactions of one O vacancy (at O101, a vacancy of O) in a stack of amorphous Al₂O₃ on amorphous In₃GaZn₂O₈, by the reagent", "what_changes": "the reagent", "about": "These values are gathered from the members' own records, and the series may have further members that aren't given here. A pair of members is compared in the methods that have both. The methods disagree on it if two put it in opposite orders, each by more than any stated margin, and it's otherwise too close to tell if one is within that margin. Signs are counted likewise. A percentage is null where the mean size is within the margin. Agreement between methods doesn't show that they're right.", "quantities": [{"quantity": "the barrier from the start, in eV", "methods_and_checks": [{"for": ["H that leaves", "a proton that strips its H"], "about": "Plane-wave PAW DFT, with waves that fade out about a cutoff of 510 eV and end at 561, the one k-point (¼, ¼, ¼) and 0.01 eV of Gaussian smearing. A learned potential proposed each route, and r²SCAN and HSE06 each relaxed its ends and its elastic band, unless a member's note says otherwise. The other hybrids are single points on HSE06's path, and the other functionals on r²SCAN's. Each member has its own lowest route, so the partner atoms can differ, as well as what the series changes. A route has a start and an end. Each is this route's own local minimum, with the reactants or the products side by side, and their lowest form can lie well under it. Against 10 measured activation energies of H₂'s reaction with dangling bonds and of the H's loss, with zero-point terms, HSE06 was 0.35 eV off on average (16% of their size). That missed our marks, but beat predicting no change between like cases. The others' mean misses were: HISS 0.36 eV (17%), r²SCAN 0.39 eV (18%). At the Si and Ge of a channel, its barriers counted from H₂ in the gas were on average 0.33 eV too low (21%), and its energies to free an H atom 0.48 eV too high (18%). Some of the measured barriers count from H₂ dissolved in the oxide, which could move that first error by 0.1 eV (6%) either way. Those are all in Si, SiGe, SiC or SiO₂, and no other material's, passivant's or step's energy was checked."}, {"for": ["H₂"], "about": "Plane-wave PAW DFT, with waves that fade out about a cutoff of 510 eV and end at 561, the one k-point (¼, ¼, ¼) and 0.01 eV of Gaussian smearing. A learned potential proposed each route, and r²SCAN and HSE06 each relaxed its ends and its elastic band, unless a member's note says otherwise. The other hybrids are single points on HSE06's path, and the other functionals on r²SCAN's. Each member has its own lowest route, so the partner atoms can differ, as well as what the series changes. A route has a start and an end. Each is this route's own local minimum, with the reactants or the products side by side, and their lowest form can lie well under it. A site alone was relaxed once from the clean stack's structure, with no search for lower forms. Against 10 measured activation energies of H₂'s reaction with dangling bonds and of the H's loss, with zero-point terms, HSE06 was 0.35 eV off on average (16% of their size). That missed our marks, but beat predicting no change between like cases. The others' mean misses were: HISS 0.36 eV (17%), r²SCAN 0.39 eV (18%). At the Si and Ge of a channel, its barriers counted from H₂ in the gas were on average 0.33 eV too low (21%), and its energies to free an H atom 0.48 eV too high (18%). Some of the measured barriers count from H₂ dissolved in the oxide, which could move that first error by 0.1 eV (6%) either way. Those are all in Si, SiGe, SiC or SiO₂, and no other material's, passivant's or step's energy was checked."}], "members": [{"member": "H that leaves", "note": "The step is H in the O vacancy → the vacancy + H on a nearby anion, in a cell of charge +1. In HSE06 and r²SCAN the program warned that an end may lie above its minimum, which would make the barrier from it too low. In r²SCAN another route's start, with the reactants placed otherwise, lies 0.66 eV under this one's, so the barrier from there is that much higher.", "HSE06": 1.43, "HISS": 1.66, "r²SCAN": 1.39}, {"member": "H₂", "note": "The step is the O vacancy + H₂ → 2 H on its cations. The two paths differ in whether Ga11–Al164 changes, so some of the functionals' spread may come from that.", "HSE06": 1.04, "HISS": 1.01, "r²SCAN": 1.0, "r²SCAN+rVV10": 1.02, "RPBE": 1.24}, {"member": "a proton that strips its H", "note": "The step is H in the O vacancy + H on a nearby anion → the vacancy + H₂, in a cell of charge +2. In HSE06 and r²SCAN the program warned that an end may lie above its minimum, which would make the barrier from it too low. In HSE06 and r²SCAN an atom over 5 Å away moves by over 0.4 Å between the ends, so the energies may include a change in the stack itself. In HSE06 and r²SCAN the path dips at least 0.06 eV under its start on that side of the top, so the barrier from that dip is higher.", "HSE06": 0.09, "r²SCAN": 0.02}]}, {"quantity": "the reverse barrier, in eV", "methods_and_checks": [{"for": ["H that leaves", "a proton that strips its H"], "about": "Plane-wave PAW DFT, with waves that fade out about a cutoff of 510 eV and end at 561, the one k-point (¼, ¼, ¼) and 0.01 eV of Gaussian smearing. A learned potential proposed each route, and r²SCAN and HSE06 each relaxed its ends and its elastic band, unless a member's note says otherwise. The other hybrids are single points on HSE06's path, and the other functionals on r²SCAN's. Each member has its own lowest route, so the partner atoms can differ, as well as what the series changes. A route has a start and an end. Each is this route's own local minimum, with the reactants or the products side by side, and their lowest form can lie well under it. Against 10 measured activation energies of H₂'s reaction with dangling bonds and of the H's loss, with zero-point terms, HSE06 was 0.35 eV off on average (16% of their size). That missed our marks, but beat predicting no change between like cases. The others' mean misses were: HISS 0.36 eV (17%), r²SCAN 0.39 eV (18%). At the Si and Ge of a channel, its barriers counted from H₂ in the gas were on average 0.33 eV too low (21%), and its energies to free an H atom 0.48 eV too high (18%). Some of the measured barriers count from H₂ dissolved in the oxide, which could move that first error by 0.1 eV (6%) either way. Those are all in Si, SiGe, SiC or SiO₂, and no other material's, passivant's or step's energy was checked."}, {"for": ["H₂"], "about": "Plane-wave PAW DFT, with waves that fade out about a cutoff of 510 eV and end at 561, the one k-point (¼, ¼, ¼) and 0.01 eV of Gaussian smearing. A learned potential proposed each route, and r²SCAN and HSE06 each relaxed its ends and its elastic band, unless a member's note says otherwise. The other hybrids are single points on HSE06's path, and the other functionals on r²SCAN's. Each member has its own lowest route, so the partner atoms can differ, as well as what the series changes. A route has a start and an end. Each is this route's own local minimum, with the reactants or the products side by side, and their lowest form can lie well under it. A site alone was relaxed once from the clean stack's structure, with no search for lower forms. Against 10 measured activation energies of H₂'s reaction with dangling bonds and of the H's loss, with zero-point terms, HSE06 was 0.35 eV off on average (16% of their size). That missed our marks, but beat predicting no change between like cases. The others' mean misses were: HISS 0.36 eV (17%), r²SCAN 0.39 eV (18%). At the Si and Ge of a channel, its barriers counted from H₂ in the gas were on average 0.33 eV too low (21%), and its energies to free an H atom 0.48 eV too high (18%). Some of the measured barriers count from H₂ dissolved in the oxide, which could move that first error by 0.1 eV (6%) either way. Those are all in Si, SiGe, SiC or SiO₂, and no other material's, passivant's or step's energy was checked."}], "members": [{"member": "H that leaves", "note": "The step is H in the O vacancy → the vacancy + H on a nearby anion, in a cell of charge +1. In HSE06 and r²SCAN the program warned that an end may lie above its minimum, which would make the barrier from it too low. In r²SCAN another route's start, with the reactants placed otherwise, lies 0.66 eV under this one's, so the barrier from there is that much higher.", "HSE06": 1.13, "HISS": 1.16, "r²SCAN": 1.1}, {"member": "H₂", "note": "The step is the O vacancy + H₂ → 2 H on its cations. The two paths differ in whether Ga11–Al164 changes, so some of the functionals' spread may come from that.", "HSE06": 1.75, "HISS": 1.92, "r²SCAN": 1.72, "r²SCAN+rVV10": 1.72, "RPBE": 1.59}, {"member": "a proton that strips its H", "note": "The step is H in the O vacancy + H on a nearby anion → the vacancy + H₂, in a cell of charge +2. In HSE06 and r²SCAN the program warned that an end may lie above its minimum, which would make the barrier from it too low. In HSE06 and r²SCAN an atom over 5 Å away moves by over 0.4 Å between the ends, so the energies may include a change in the stack itself. In HSE06 and r²SCAN the path dips at least 0.06 eV under its start on that side of the top, so the barrier from that dip is higher.", "HSE06": 0.38, "HISS": 0.45, "r²SCAN": 0.39}], "agreement": {"margin": 0.05, "all methods": {"on_each_member's_sign": {"agree": 3, "disagree": 0}, "on_each_pair's_order": {"agree": 3, "disagree": 0}}, "HISS against HSE06": {"on_each_member's_sign": {"agree": 3, "disagree": 0}, "on_each_pair's_order": {"agree": 3, "disagree": 0}, "mean_difference": 0.09, "mean_absolute_difference_as_percent_of_the_mean_size": 8.3, "mean_absolute_difference_in_changes_between_members_as_percent_of_their_mean_size": 10.2}, "r²SCAN against HSE06": {"on_each_member's_sign": {"agree": 3, "disagree": 0}, "on_each_pair's_order": {"agree": 3, "disagree": 0}, "mean_difference": -0.0167, "mean_absolute_difference_as_percent_of_the_mean_size": 2.1, "mean_absolute_difference_in_changes_between_members_as_percent_of_their_mean_size": 2.9}}}, {"quantity": "the reaction energy, in eV", "methods_and_checks": [{"for": ["H that leaves", "a proton that strips its H"], "about": "Plane-wave PAW DFT, with waves that fade out about a cutoff of 510 eV and end at 561, the one k-point (¼, ¼, ¼) and 0.01 eV of Gaussian smearing. A learned potential proposed each route, and r²SCAN and HSE06 each relaxed its ends and its elastic band, unless a member's note says otherwise. The other hybrids are single points on HSE06's path, and the other functionals on r²SCAN's. Each member has its own lowest route, so the partner atoms can differ, as well as what the series changes. A route has a start and an end. Each is this route's own local minimum, with the reactants or the products side by side, and their lowest form can lie well under it. Against 10 measured activation energies of H₂'s reaction with dangling bonds and of the H's loss, with zero-point terms, HSE06 was 0.35 eV off on average (16% of their size). That missed our marks, but beat predicting no change between like cases. The others' mean misses were: HISS 0.36 eV (17%), r²SCAN 0.39 eV (18%). At the Si and Ge of a channel, its barriers counted from H₂ in the gas were on average 0.33 eV too low (21%), and its energies to free an H atom 0.48 eV too high (18%). Some of the measured barriers count from H₂ dissolved in the oxide, which could move that first error by 0.1 eV (6%) either way. Those are all in Si, SiGe, SiC or SiO₂, and no other material's, passivant's or step's energy was checked."}, {"for": ["H₂"], "about": "Plane-wave PAW DFT, with waves that fade out about a cutoff of 510 eV and end at 561, the one k-point (¼, ¼, ¼) and 0.01 eV of Gaussian smearing. A learned potential proposed each route, and r²SCAN and HSE06 each relaxed its ends and its elastic band, unless a member's note says otherwise. The other hybrids are single points on HSE06's path, and the other functionals on r²SCAN's. Each member has its own lowest route, so the partner atoms can differ, as well as what the series changes. A route has a start and an end. Each is this route's own local minimum, with the reactants or the products side by side, and their lowest form can lie well under it. A site alone was relaxed once from the clean stack's structure, with no search for lower forms. Against 10 measured activation energies of H₂'s reaction with dangling bonds and of the H's loss, with zero-point terms, HSE06 was 0.35 eV off on average (16% of their size). That missed our marks, but beat predicting no change between like cases. The others' mean misses were: HISS 0.36 eV (17%), r²SCAN 0.39 eV (18%). At the Si and Ge of a channel, its barriers counted from H₂ in the gas were on average 0.33 eV too low (21%), and its energies to free an H atom 0.48 eV too high (18%). Some of the measured barriers count from H₂ dissolved in the oxide, which could move that first error by 0.1 eV (6%) either way. Those are all in Si, SiGe, SiC or SiO₂, and no other material's, passivant's or step's energy was checked."}], "members": [{"member": "H that leaves", "note": "The step is H in the O vacancy → the vacancy + H on a nearby anion, in a cell of charge +1. In HSE06 and r²SCAN the program warned that an end may lie above its minimum, which would make the barrier from it too low. In r²SCAN another route's start, with the reactants placed otherwise, lies 0.66 eV under this one's, so the barrier from there is that much higher.", "HSE06": 0.3, "HISS": 0.49}, {"member": "H₂", "note": "The step is the O vacancy + H₂ → 2 H on its cations. The two paths differ in whether Ga11–Al164 changes, so some of the functionals' spread may come from that.", "HSE06": -0.71, "HISS": -0.9, "r²SCAN": -0.73, "r²SCAN+rVV10": -0.7, "RPBE": -0.35}, {"member": "a proton that strips its H", "note": "The step is H in the O vacancy + H on a nearby anion → the vacancy + H₂, in a cell of charge +2. In HSE06 and r²SCAN the program warned that an end may lie above its minimum, which would make the barrier from it too low. In HSE06 and r²SCAN an atom over 5 Å away moves by over 0.4 Å between the ends, so the energies may include a change in the stack itself. In HSE06 and r²SCAN the path dips at least 0.06 eV under its start on that side of the top, so the barrier from that dip is higher."}]}]}